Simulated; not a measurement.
{"formula": "MgV4Ru5", "space_group": "P4/mmm", "property": "orbital make-up of the electronic states", "method": {"name": "r²SCAN, with Löwdin's projections of the states", "program": "our DFT code", "known_error": "In our tests on 61 crystals, our DFT code and VASP agreed within 0.05 eV on a centre and 1 point on a share nine times in ten, but another choice of orbitals often changes a share by 10 to 60% of itself, and typically moves a centre by 0.1 eV, or by 0.3 for an early metal's d and 0.7 for a metal's p."}, "notes": ["Our DFT code projects the states on free atoms' orbitals, made orthogonal by Löwdin's method, and our own script averages over energy, so counts and shares are approximate.", "A shell's centre is the mean energy of the middle 80% of its filled states, over all its element's atoms, and its marks are the means around their 10% and 90% points. Its count includes its share of the bonds, so a formally empty shell has one too.", "Energies are from the Fermi level, and states are counted down to −12 eV, or −17 for V 3d. A shell may have gaps between its marks, so its centre is a mean and needn't be a level. Weight in a distant band can pull a mark far out, and the centre too.", "Densities of states are of both spins, and are converged to about 5%, except beside narrow peaks and in dips. Those at the Fermi level are averaged over about 0.1 eV, so beside a steep edge they take in its tail.", "The rest of the states lies in shells that aren't named, such as most elements' outer s, or in no orbital, as between the atoms. Most metals' empty p shells aren't projected on, so their neighbours' counts and shares take in part of that weight."], "caution": "The crystal's structure or ground state is in some doubt; see the notes after the results.", "values": {"filled_shells": {"V 3d": {"electrons_per_atom": 3.8, "centre_eV": -2.91, "lower_mark_eV": -5.0, "upper_mark_eV": -0.6}, "Ru 4d": {"electrons_per_atom": 7.4, "centre_eV": -3.35, "lower_mark_eV": -5.1, "upper_mark_eV": -1.5}}, "states_at_the_fermi_level_per_eV_per_atom": 0.74, "mean_states_per_eV_per_atom_in_ranges_from_the_fermi_level": {"−1.5 to 0 eV": 0.52, "−0.3 to 0 eV": 0.58, "0 to 0.3 eV": 1.03, "0 to 1.5 eV": 1.62}, "shares_at_the_fermi_level_percent": {"V 3d": 66, "Ru 4d": 28, "the rest": 6}, "states_at_the_fermi_level_per_eV_per_atom_of_its_element": {"V 3d": 1.22, "Ru 4d": 0.42}}, "structure": {"cell": {"a": 2.994, "c": 15.288}, "sites": [["Mg", "1a", 0, 0, 0], ["V", "2g", 0, 0, 0.2006], ["V", "2g", 0, 0, 0.4011], ["Ru", "1d", 0.5, 0.5, 0.5], ["Ru", "2h", 0.5, 0.5, 0.1159], ["Ru", "2h", 0.5, 0.5, 0.3067]], "relaxed_in": "r²SCAN", "starting_structure": "a calculated one from the Alexandria database"}, "ground_state": {"method": "r²SCAN", "program": "our DFT code", "energy_above_hull_meV_per_atom": 7, "magnetic_order": "ferromagnetic", "kind_of_order_is_decided_in_this_method": false}, "notes_on_the_results": {"notes": ["Within 1.5 eV of the Fermi level the density of states, per eV and atom and averaged over about 0.1 eV, is highest (2.17) at +0.70 eV. Within 1.5 eV of the Fermi level it is lowest (0.29) at −0.65 eV.", "The remaining notes are on the crystal's structure and ground state.", "The magnetic order is undecided, since the lowest states are too close to rank with confidence. DFT often gives a metal weak moments that the real one lacks, so this one's may not be real."]}, "run_times": {"this_property": ["Our DFT code, r²SCAN single point with density of states (10 atoms, 432 k-points, 2,420-point k-mesh for the density of states, spin-polarised): 42 s on 16 vCPUs (AMD EPYC)."]}}